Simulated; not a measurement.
{"formula": "RbPb2Cl5", "space_group": "P2_1/c", "property": "the band gap as a Kohn–Sham gap plus an explicit derivative discontinuity", "method": {"name": "the GLLB-SC potential, starting from the crystal as relaxed in r²SCAN+rVV10", "program": "GPAW 26.7.0", "run_in": "GLLB-SC", "in_general": "Kuisma and colleagues' potential (2010) models exact exchange, and jumps when an electron is added. It runs self-consistently on the ground state's structure, in any antiferromagnetic order, without spin–orbit coupling. Against measured gaps (Tran and Blaha's list, 2017), at measured cells, ours err by 0.35 eV without bias for 29 common s–p semiconductors. They average 0.8 eV too high for 19 wide-gap insulators, and 0.9 too low for four copper(I) compounds. GPAW gives the levels and the discontinuity, and our own scripts find the band edges. Any check in JDFTx uses pseudopotentials from an atomic solver of our own, since it can't read GPAW's files."}, "values": {"band_gap_in_GLLB-SC_in_eV": 5.93, "excess_of_the_least_direct_gap_over_the_band_gap_in_GLLB-SC_in_eV": 0.12}, "structure": {"cell": {"a": 8.969, "b": 7.933, "c": 12.452, "beta": 90.12}, "sites": [["Rb", "4e", 0.0097, 0.0602, 0.3322], ["Pb", "4e", 0.2485, 0.566, 0.4935], ["Pb", "4e", 0.4941, -0.0138, 0.6748], ["Cl", "4e", 0.0414, 0.1808, 0.0753], ["Cl", "4e", 0.2768, 0.152, 0.8102], ["Cl", "4e", 0.2712, 0.6859, 0.7212], ["Cl", "4e", 0.2825, 0.5418, 0.9985], ["Cl", "4e", 0.4569, 0.1676, 0.0966]], "relaxed_in": "r²SCAN+rVV10", "starting_structure": "a guess, made by putting other elements into another crystal's structure, and relaxing or resizing it with learned potentials"}, "notes_on_the_results": {"notes": ["Band gap in GLLB-SC, by GPAW, on the structure that r²SCAN+rVV10 gave: 5.93 eV, indirect, from Γ to a point near k = (0.05, 0.42, 0.36). The least direct gap is 6.05 eV, at a point near k = (0.05, 0.24, 0.14). Here k is in the reciprocal axes of the conventional cell.", "The Kohn–Sham levels lie 4.27 eV apart, and the derivative discontinuity raises the empty ones by 1.66 eV.", "Band gap in r²SCAN+rVV10 itself, by our DFT code in the ground state: 4.02 eV, indirect, from Γ to a point near k = (0.05, 0.42, 0.36)."]}, "run_times": {"this_calculation": ["GPAW, GLLB-SC ground state and band-edge search (32 atoms, 12 k-points): 3.0 h on 16 vCPUs (AMD EPYC)."]}}